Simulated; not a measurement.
{"formula": "Cs2Hg3S4", "space_group": "Ibam", "property": "the band gap in LAK, TASK, mTASK or HLE17, semilocal stand-ins for a hybrid", "method": {"name": "a meta-GGA made for gaps, starting from the crystal as relaxed in r²SCAN+rVV10", "program": "VASP 6.6.1", "settings": {"functional": "HLE17"}, "run_in": "HLE17", "in_general": "Each meta-GGA is self-consistent on the ground state's structure and magnetic order, without spin–orbit coupling. Against measured gaps, our mean signed errors for s–p semiconductors and for insulators over 4.5 eV were: TASK +0.1 and −0.5 eV, mTASK +0.4 and +0.5, LAK −0.2 and −2.4, HLE17 −0.3 and −1.7, and r²SCAN −0.6 and −2.5. All were low for oxides with empty d shells, and TASK averaged −0.7 in oxides and fluorides. VASP gives the levels, and our own scripts find the band edges. Any check in GPAW calls Libxc through a wrapper of our own for LAK and HLE17, and makes some of its PAW files afresh.", "caveats": ["HLE17's authors scaled its exchange and correlation empirically, partly to match semiconductors' measured band gaps, and this crystal may have been among those used."]}, "structure": {"cell": {"a": 6.252, "b": 11.627, "c": 14.379}, "sites": [["Cs", "8j", 0.2407, 0.3799, 0], ["Hg", "4a", 0, 0, 0.25], ["Hg", "8g", 0, 0.3431, 0.25], ["S", "16k", 0.2215, 0.1326, 0.1414]], "relaxed_in": "r²SCAN+rVV10", "starting_structure": "a measured one from the Crystallography Open Database"}, "values": {"band_gap_in_HLE17_in_eV": 2.5, "excess_of_the_least_direct_gap_over_the_band_gap_in_HLE17_in_eV": 0}, "notes_on_the_results": {"notes": ["Band gap in HLE17, by VASP, on the structure that r²SCAN+rVV10 gave: 2.50 eV, direct, at Γ.", "Band gap in r²SCAN+rVV10 itself, by our DFT code in the ground state: 2.26 eV, direct, at Γ."]}, "run_times": {"this_calculation": ["VASP, HLE17 ground state and band-edge search (18 atoms, 24 k-points): 13 min on 16 vCPUs (AMD EPYC)."]}}